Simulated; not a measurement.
{"formula": "Ba2SnSe2S2", "space_group": "P2_1/m", "property": "Seebeck coefficient against doping and temperature", "of": {"carriers": "holes"}, "method": {"name": "Boltzmann equation at a constant relaxation time, on HSE06's bands with spin–orbit coupling, as our own script fitted them to its levels and r²SCAN's", "program": "The DFT code and BoltzTraP2 26.3.1", "known_error": "In our only tests with gaps over 1 eV in r²SCAN, on three oxides and TiCoSb, whose gaps reach 2.2 eV, it fell short of all 14 measured coefficients, typically by a third. Our checks add no k-points between the lines that a note describes, so a value can occasionally be off by several times what they show, above all where many bands cross near an edge, as in a supercell."}, "notes": ["Each mass is that of one parabolic band with as many holes and the same conductivity or Seebeck coefficient.", "The values without an axis are for grains of all orientations side by side. In so low a symmetry the axes are the conductivity's principal ones, which are found anew at each doping and temperature.", "While one sign of carrier conducts, the coefficient depends on how the relaxation time changes with energy, and not on its length. The second set of values has scattering in proportion to the density of states, which in doped crystals missed measurements by more, nearly always falling short, and sometimes had the wrong sign.", "The highest power factor is sought among the dopings of 10¹⁷ to 10²¹ per cm³ that give the coefficient the carriers' own sign, and leave the Fermi level within 0.5 eV of the gap.", "Doping only moves the Fermi level in the static crystal's bands, which is crude at 10²¹ per cm³. Phonon drag and polarons are left out, and whether the crystal can be so doped or so heated isn't calculated.", "The remaining notes are on the crystal's structure and ground state.", "The gap in r²SCAN+rVV10 is typically 20 to 30% too narrow, by our tests."], "structure": {"cell": {"a": 7.283, "b": 6.977, "c": 8.894, "beta": 108.18}, "sites": [["Ba", "2e", 0.2187, 0.25, 0.0555], ["Ba", "2e", 0.2428, 0.25, 0.5591], ["Sn", "2e", 0.7717, 0.25, 0.197], ["Se", "2e", 0.587, 0.25, 0.3917], ["Se", "2e", 0.5947, 0.25, 0.906], ["S", "4f", 0.0025, 0.0096, 0.7434]], "relaxed_in": "r²SCAN+rVV10", "starting_structure": "a guess, made by putting other elements into another crystal's structure, and relaxing or resizing it with learned potentials"}, "values": {"net_doping_per_cm3": [1e+18, 1e+19, 1e+20, 1e+21], "seebeck_coefficient_microvolt_per_K": {"300 K": [476, 282, 117, 22], "600 K": [574, 377, 191, 48], "900 K": [629, 431, 238, 77]}, "seebeck_coefficient_with_scattering_by_density_of_states_microvolt_per_K": {"300 K": [416, 223, 67, 4], "600 K": [509, 312, 130, 12], "900 K": [564, 366, 176, 25]}, "seebeck_coefficient_by_axis_microvolt_per_K": {"best conducting": {"300 K": [476, 282, 117, 29], "600 K": [576, 380, 194, 53], "900 K": [633, 435, 243, 79]}, "second": {"300 K": [475, 282, 117, -5], "600 K": [570, 373, 186, 22], "900 K": [619, 421, 227, 59]}, "third": {"300 K": [475, 281, 115, -18], "600 K": [563, 365, 175, 28], "900 K": [611, 413, 219, 78]}}, "conductivity_over_relaxation_time_1e18_per_ohm_m_s": {"300 K": [0.042, 0.41, 3.7, 20], "600 K": [0.034, 0.34, 3.2, 19], "900 K": [0.028, 0.28, 2.6, 17]}, "conductivity_over_relaxation_time_by_axis_1e18_per_ohm_m_s": {"best conducting": {"300 K": [0.093, 0.92, 8.2, 50], "600 K": [0.077, 0.77, 7.1, 47], "900 K": [0.064, 0.64, 6.1, 42]}, "second": {"300 K": [0.017, 0.17, 1.5, 7.3], "600 K": [0.014, 0.14, 1.3, 6.3], "900 K": [0.011, 0.11, 1.0, 5.7]}, "third": {"300 K": [0.015, 0.15, 1.3, 4.1], "600 K": [0.012, 0.12, 1.1, 4.2], "900 K": [0.0092, 0.091, 0.84, 4.3]}}, "fermi_level_below_the_valence_band_top_eV": {"300 K": [-0.08, -0.01, 0.07, 0.29], "600 K": [-0.22, -0.1, 0.04, 0.28], "900 K": [-0.39, -0.21, -0.02, 0.26]}, "conductivity_mass_in_electron_masses": {"300 K": [0.68, 0.69, 0.77, 1.4], "600 K": [0.82, 0.83, 0.89, 1.5], "900 K": [1.0, 1.0, 1.1, 1.6]}, "seebeck_mass_in_electron_masses": {"300 K": [0.87, 0.88, 0.94, 0.72], "600 K": [0.93, 0.94, 0.95, 0.81], "900 K": [0.95, 0.95, 0.95, 0.89]}, "highest_power_factor_over_relaxation_time_1e10_W_per_m_K2_s": {"300 K": 5.1, "600 K": 12, "900 K": 17}, "doping_at_that_power_factor_per_cm3": {"300 K": 8e+19, "600 K": 2e+20, "900 K": 2e+20}, "seebeck_coefficient_at_that_power_factor_microvolt_per_K": {"300 K": 130, "600 K": 158, "900 K": 170}, "gap_of_these_bands_eV": 2.57}, "ground_state": {"method": "r²SCAN+rVV10", "program": "dft", "energy_above_hull_meV_per_atom": 0, "magnetic_order": "none"}, "notes_on_the_results": {"notes": ["The bands are r²SCAN's, corrected by a fit to HSE06's own levels at 36 k-points. Near the edges the fit misses a point that is left out of it by about 2 meV, on average.", "The bands have a gap of 2.57 eV, against a gap of 2.07 eV in r²SCAN with spin–orbit coupling.", "Within 0.3 eV of their top, the valence bands have maxima at Γ (one valley).", "The sums count the calculated bands' states within 1.2 eV of the band edges, with BoltzTraP2's limit on the Fermi function's argument (fd._FD_XMAX) set to 60. For the second set, our script finds the mean squared velocity at each energy in bins of 0.005 meV, on up to eight randomly shifted k-meshes.", "BoltzTraP2 interpolated the bands from 593 k-points that symmetry leaves distinct, and misses further points near the edges by about 1 meV. The crystal's lattice planes lie up to 8.4 Å apart, so each k-point near a band edge was put on a line of 12 across the zone, at right angles to those planes. As a check, the sums were repeated with lines of half as many, and with a Fourier series that is smoother from one line to the next, each time with other random shifts. That changes the given tables of Seebeck coefficients and conductivities by 1% or less, with a coefficient's size taken as at least 86 μV/K and at most 500."]}, "run_times": {"this_property": ["r²SCAN single point (14 atoms, 24 k-points): 14 s on 4 vCPUs (AMD EPYC).", "r²SCAN single point (14 atoms, 96 k-points): 12 s on 16 vCPUs (AMD EPYC).", "r²SCAN single point with band energies (14 atoms, 24 k-points, bands at 73 k-points): 17 s on 16 vCPUs (AMD EPYC).", "r²SCAN single point with band energies (14 atoms, 24 k-points, bands at 11 k-points): 21 s on 4 vCPUs (AMD EPYC).", "r²SCAN+SOC single point with band energies, 6 runs (14 atoms, 24 k-points): from 10 s (bands at 6 k-points) to 85 s (bands at 65 k-points) on 16 vCPUs, summing to 4.4 min.", "Gaussian-process model of a hybrid's correction to the bands, 3 runs: 2 s each on 4 vCPUs (Intel Xeon), summing to 6 s.", "HSE06+SOC single point with band energies, 3 runs (14 atoms, 12 k-points, light settings): from 64 s (bands at 9 k-points) to 84 s (bands at 12 k-points) on 32 vCPUs (AMD EPYC), summing to 3.5 min.", "r²SCAN+SOC single point with band energies, 4 runs (14 atoms, 24 k-points, bands at 98 k-points): 97 s to 4.6 min each on 16 vCPUs (Intel Xeon), summing to 11 min.", "BoltzTraP2, band interpolation and Boltzmann transport, 3 runs (14 atoms, 11 bands): from 11 s (425 irreducible k-points) to 14 s (593 irreducible k-points) on 4 vCPUs (Intel Xeon), summing to 38 s.", "BoltzTraP2, band interpolation and search for valleys (14 atoms, 11 bands, 207 irreducible k-points): 3 s on 4 vCPUs (Intel Xeon).", "Together these used 6.1 vCPU-hours."]}}